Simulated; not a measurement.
{"formula": "Ba3Mg2Cu2P4", "space_group": "P-3m1", "property": "refractive index and optical absorption", "method": {"name": "r²SCAN by independent particles, moved to HSE06's gap, without excitons, local fields, phonons or spin–orbit coupling", "program": "dft", "known_error": "In our tests on 54 crystals with direct gaps over 1.2 eV, it missed the refractive index measured below the gap by 3% on average, while Abbe numbers were about a quarter too high, and absorption near the edge was often only half the measured."}, "notes": ["The onsets share the error of HSE06's gap. In our tests on 80 compounds of Cu or Ag, HSE06 missed the measured gap by 0.35 eV on average, and was usually too narrow."], "caution": "Some of these results are doubtful; see the notes after them.", "values": {"refractive_index_at_long_wavelengths": 3.0, "electronic_permittivity": 8.99, "refractive_index_at_589_nm": 3.84, "refractive_index_at_589_nm_by_polarisation": {"across c": 4.04, "along c": 3.43}, "birefringence_at_long_wavelengths": 0.226, "birefringence_at_589_nm": 0.604, "abbe_number": null, "onset_of_direct_absorption_at_1_per_μm_eV": 1.65, "onset_above_band_gap_eV": 0.92, "onset_of_direct_absorption_at_10_per_μm_eV": 2.08, "direct_absorption_at_589_nm_per_μm": 11, "efficiency_of_an_ideal_solar_cell_0.5_μm_thick_by_direct_absorption_percent": 10.1}, "structure": {"cell": {"a": 4.276, "c": 16.753}, "sites": [["Ba", "1a", 0, 0, 0], ["Ba", "2c", 0, 0, 0.2706], ["Mg", "2d", "1/3", "2/3", 0.4442], ["Cu", "2d", "1/3", "2/3", 0.8645], ["P", "2d", "1/3", "2/3", 0.1353], ["P", "2d", "1/3", "2/3", 0.6018]], "relaxed_in": "r²SCAN", "starting_structure": "a calculated one, made by putting other elements into a structure from the Materials Project or the Crystallography Open Database and relaxing it with the learned potential PET-OMat"}, "ground_state": {"method": "r²SCAN", "program": "dft", "energy_above_hull_meV_per_atom": 8, "magnetic_order": "none"}, "notes_on_the_results": {"notes": ["Every transition is moved up by 0.36 eV, which makes the least direct gap 1.30 eV, as in HSE06. The band gap in HSE06 is 0.73 eV, and without phonons nothing is absorbed between the two.", "The transition across r²SCAN's least direct gap, at Γ, is forbidden or nearly so: its Kane energy 2|p|²/m is under 0.01 eV. The first transition at that point whose mean Kane energy is 1 eV or more lies 0.49 eV higher.", "Direct absorption that is under 1 per μm, but can still matter in a thick piece, begins at the least direct gap of 1.30 eV.", "Some polarisation reaches 1 per μm at 1.64 eV, and at 1.95 eV all of them do, a spread of 0.31 eV. By axis, it is first reached at 1.64 eV across c and 1.95 eV along c.", "Up to 8 eV, the mean ε₂, smoothed, has peaks of 10 at 2.6 eV and 11 at 5.9 eV.", "Light of 589 nm lies above the direct gap, so the index there is the real part of a complex one, which we haven't tested and which can change fast with the wavelength. The mean index rises by 0.0040 from 656 to 486 nm, for an Abbe number of 714.2, which doesn't count, since the crystal absorbs at or near those wavelengths.", "Sunlight (AM1.5G) offers 59.1 mA/cm² above the band gap of 0.73 eV, of which a film 500 nm thick on a mirror, with no reflection at its front, absorbs 25.7 by direct transitions. With only the radiative loss of a perfect absorber with that gap, a film's efficiency would be 10.1%. With so indirect a gap a real film also absorbs with a phonon's help, as silicon does, and could be far more efficient.", "The remaining notes are on the crystal's structure and ground state.", "In r²SCAN, a gap as narrow as this crystal's is often half the real one, or less."]}, "run_times": {"this_property": ["HSE06 single point with band energies (11 atoms, 98 k-points, bands at 3 k-points): 31 s on 16 vCPUs (AMD EPYC).", "r²SCAN single point with independent-particle optics, 2 runs (11 atoms, 144 k-points): 21 s (1 k-point for the optics, 32 empty bands) and 3.8 min (65 empty bands) on 4 vCPUs (AMD EPYC).", "Together these used 25 vCPU-minutes."]}}